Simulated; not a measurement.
{"property": "core-level binding energies and their shifts (XPS)", "surface": "bare wurtzite ZnO(10-10)", "species": "NF3 (nitrogen trifluoride), after a reaction on the surface. It is split into FN (bonded to the surface's O) and 2 × F (bonded to the surface's Zn). Within the adsorbate 2 F–N bonds opened. Within the slab 1 Zn–O bond opened and 1 Zn–O bond formed.", "structure_from": "r²SCAN+rVV10 in our DFT code relaxed it, after a search with a learned potential. That search was for the whole adsorbate and met this product on the way, so other products may lie lower, and the barrier to it wasn't calculated. In that functional it lies at -2.95 eV from the clean slab and the free adsorbate.", "series": ["Core levels of the products of the adsorption of fluorinating gases on bare wurtzite ZnO(10-10), changing the gas", "Core levels of the products of the adsorption of the compounds MF3 on bare wurtzite ZnO(10-10), changing the central atom M", "Core levels of the products of the adsorption of NF3 on the bare nonpolar faces of hexagonal semiconductors, changing the compound", "Core levels of the products of the adsorption of NF3 on bare oxides, changing the oxide", "Core levels of the products of the adsorption of NF3 on wurtzite ZnO(10-10), changing how the surface is ended"], "slab": "The slab was cut from the bulk crystal, with 4 bilayers, of which the lowest 2 are held. Its back is bare and relaxed. Here its cell has 64 Zn, 64 O, N and 3 F in all, on 1.34 nm², which makes 0.75 of the added species per nm².", "definition": "A binding energy is the energy that takes one electron out of that atom's core shell, with the other electrons relaxed and the nuclei held, as in the main line of an X-ray photoelectron spectrum (XPS). It counts from the clean face's vacuum level, with the substrate's own lines held where they are on the clean face, as spectra are aligned in practice. A measured spectrum counts from the sample's Fermi level, and so lies several eV lower, so it's the distances between the lines here, the substrate's included, that compare with one. A shift is this line less the other, so that a positive one is a higher binding energy. Its initial-state part is the change in the depth of the shell's Kohn–Sham level without a hole, and its final-state part is the rest, which is negative where the hole is better screened. Satellites, multiplets and vibrations are left out.", "method": "Plane-wave PAW DFT in VASP 6.6.1, in r²SCAN, HSE06 and PBEsol, all on that one structure, with a cutoff of 450 eV, real-space projectors, Gaussian smearing of 0.05 eV, the Γ point, and the Coulomb kernel cut off across the vacuum. The PAW files are Zn, O, N_GW and F. Each energy is the difference of two self-consistent total energies, with and without the hole (ΔSCF). The hole is spherical and has no spin, and the rest of the core is frozen. The runs have no spin. The electron leaves the slab. Our own classical correction turns the thin slab, with a hole in every cell, into a thick solid with one hole. It treats the hole as a charge in a layered dielectric (after Komsa and Pasquarello, Phys. Rev. Lett. 110, 095505, 2013), whose permittivity is the slab's own answer to a field in r²SCAN. With a hole the bands' fillings are held, with few or no empty bands, so VASP's warnings of too few bands and of their order are expected. The energy is minimised until a step gains under 3 meV, or for at most 16 steps (twice, if those still gain over 30), in PBEsol from the ground state's orbitals, and then in each other functional from the last one's. That aims at the state which grows out of the ground state, though where the hole pulls an empty level down, electrons can drift into it. Charges are Bader's, from critic2, and count the hole's own. They're only a rough guide to a shift, since a hole makes its atom's basin swell, and the border between two atoms of one element moves easily. So a species' gain of Bader electrons overstates what the hole draws from the slab, most of all where its atom is bonded to the surface. A bond here is a distance within about 0.4 Å of the sum of two covalent radii.", "scale": "The calculation gives only differences, so each functional is made to match one measured line of each element, which no shift depends on: F 1s at 694.31 eV in HF gas (as given by Beach, 1985); N 1s at 405.52 eV in NH3 gas (as given by Jana and Herbert, 2023); Zn 2p3/2 at 1021.8 eV from the Fermi level in zinc (as given by the X-Ray Data Booklet), with HSE06 made to match r²SCAN on ZnMe2 gas instead; O 1s at 539.9 eV in H2O gas (as given by Ozaki et al., 2016). ", "known_errors": "Our lab check was on OH, water and small molecules on oxides, half of them on TiO₂. r²SCAN missed 14 measured shifts between two lines of one element in one sample by 0.30 eV on average, or 11% of their mean size (HSE06 by 0.31 eV and PBEsol by 0.29 eV), and by 1.1 at most, and had the right sign in 14 of the 14 of 0.2 eV or more. It missed 4 distances between lines of unlike elements by 0.34 eV on average, or 0.16% (HSE06 by 0.26 eV and PBEsol by 0.53 eV), and by 0.5 at most. That met our own marks. It had no case like this one, with such a species on this sort of substrate, so these values' errors may be larger. The scale of Zn is set in a metallic crystal, and carries over to other materials less well. On such scales r²SCAN's binding energies of gases were off from measurements by -0.1 to +0.1 eV for Sn, -1.2 to -0.3 eV for Ti, -1.1 to -0.3 eV for Cr, +0.3 to +0.4 eV for Fe and +0.2 to +0.9 eV for Co (at most 0.3%), and no other element was tested. A distance between such a line and another element's has that error too, and shifts between like compounds should be surer. On the molecules by which we chose the PAW files, r²SCAN's shifts differed on average from those of all-electron PySCF, whose whole core relaxes, by 0.03 eV for F (3%; 8 molecules; 0.01 eV in the final-state part alone), 0.04 eV for N (1%; 8 molecules; 0.02 eV in the final-state part alone), 0.14 eV for Zn (6%; 3 molecules; 0.29 eV in the final-state part alone) and 0.03 eV for O (2%; 8 molecules; 0.05 eV in the final-state part alone). In tests on a few insulators and semiconductors, a line moved by 0.03 eV on average and 0.16 at most with the holes twice as far apart, at the same coverage (21 holes, in PBEsol); by 0.03 eV on average and 0.10 at most with a thicker slab (9 holes, in PBEsol); by 0.01 eV on average and 0.08 at most with a finer k-mesh (15 holes, in PBEsol); by 0.03 eV on average and 0.13 at most with a cutoff of 600 eV and exact projectors (9 holes, in r²SCAN). Between our thin slabs of one compound, the distance of the substrate's own lines from each other varies by up to about 0.4 eV (0.7 in SrTiO₃). No shift of a surface species from a free molecule was checked against measurements, and such a one also has the error of the face's vacuum level. The lines are for this coverage, and include the field of the species in the other cells. In three PBEsol tests outside metals, a quarter of the coverage moved a line by 0.14 to 0.37 eV, or 14 to 27% of the species' change to the vacuum level. A line also depends on its structure: bonds 0.02 Å shorter moved one molecule's Hf 4f by 0.22 eV.", "substrate": {"about": "Its own lines are of a hole on one atom near the clean slab's middle, which is only 5 Å under its outermost atoms, moved by their initial-state shifts to the mean of that element's atoms there.", "binding_energy_eV": {"Zn 2p3/2": {"r²SCAN": 1026.1, "HSE06": 1026.16, "PBEsol": 1026.03}, "O 1s": {"r²SCAN": 535.47, "HSE06": 535.37, "PBEsol": 535.62}}, "electronic_permittivity_in_the_slab's_middle_in_r²SCAN": 4.6, "change_of_the_vacuum_level_from_the_clean_face's_in_r²SCAN_eV": 0.68}, "lines": [{"line": "F 1s", "atom": "F1", "which_is": "F, bonded to 2 Zn of the surface", "atoms_like_it_with_itself": 1, "bond_lengths_ang": {"surface Zn": [1.9, 2.1]}, "height_over_the_clean_face's_outermost_heavy_atom_ang": 1.4, "binding_energy_eV": {"r²SCAN": 688.95, "HSE06": 688.88, "PBEsol": 688.95}, "shifts": [{"from": "free NF3's F bonded to N", "eV": {"r²SCAN": -5.84, "HSE06": -5.97, "PBEsol": -5.82}, "initial-state_part_in_r²SCAN_eV": -3.81, "final-state_part_in_r²SCAN_eV": -2.03}], "in_r²SCAN": {"bader_charge_without_and_with_the_hole_e": [-0.74, -0.01], "species'_gain_of_bader_electrons_with_the_hole": 0.26, "correction_for_the_hole's_images_already_included_eV": 2.51}}, {"line": "N 1s", "atom": "N2", "which_is": "N in FN, bonded to F, and to O of the surface", "atoms_like_it_with_itself": 1, "bond_lengths_ang": {"F": [1.43], "surface O": [1.18]}, "height_over_the_clean_face's_outermost_heavy_atom_ang": 1.4, "rerun": "So r²SCAN and HSE06 were run again from r²SCAN's own ground state, which stops sooner, with less of that transfer, and those are the values here. Where a transfer is real, the first value may be the better one. PBEsol's correction for the images takes the new dipole too. At first r²SCAN gave 407.52 eV.", "doubt": "Its energy was slow to settle, probably as electrons drifted into a level that the hole pulls down. So every functional's value may include some or all of that transfer, and a measured line may be split, or lie higher. The functionals differ by over 1 eV, which is far more than usual.", "binding_energy_eV": {"r²SCAN": 407.8, "HSE06": 408.99, "PBEsol": 407.6}, "shifts": [{"from": "free NF3's N bonded to 3 F", "eV": {"r²SCAN": -6.4, "HSE06": -5.53, "PBEsol": -6.53}, "initial-state_part_in_r²SCAN_eV": -1.52, "final-state_part_in_r²SCAN_eV": -4.88}], "in_r²SCAN": {"bader_charge_without_and_with_the_hole_e": [0.89, 0.29], "species'_gain_of_bader_electrons_with_the_hole": 1.37, "correction_for_the_hole's_images_already_included_eV": 2.21}}, {"line": "F 1s", "atom": "F3", "which_is": "F, bonded to Zn of the surface", "atoms_like_it_with_itself": 1, "bond_lengths_ang": {"surface Zn": [1.86]}, "height_over_the_clean_face's_outermost_heavy_atom_ang": 1.6, "doubt": "Its energy was slow to settle, probably as electrons drifted into a level that the hole pulls down. So every functional's value may include some or all of that transfer, and a measured line may be split, or lie higher. ", "binding_energy_eV": {"r²SCAN": 688.08, "HSE06": 687.99, "PBEsol": 688.11}, "shifts": [{"from": "free NF3's F bonded to N", "eV": {"r²SCAN": -6.72, "HSE06": -6.86, "PBEsol": -6.66}, "initial-state_part_in_r²SCAN_eV": -4.35, "final-state_part_in_r²SCAN_eV": -2.37}], "in_r²SCAN": {"bader_charge_without_and_with_the_hole_e": [-0.68, 0.01], "species'_gain_of_bader_electrons_with_the_hole": 0.31, "correction_for_the_hole's_images_already_included_eV": 2.56}}, {"line": "F 1s", "atom": "F4", "which_is": "F in FN, bonded to N", "atoms_like_it_with_itself": 1, "bond_lengths_ang": {"N": [1.43]}, "height_over_the_clean_face's_outermost_heavy_atom_ang": 2.1, "doubt": "Its energy was slow to settle, probably as electrons drifted into a level that the hole pulls down. So every functional's value may include some or all of that transfer, and a measured line may be split, or lie higher. ", "binding_energy_eV": {"r²SCAN": 690.59, "HSE06": 690.97, "PBEsol": 690.63}, "shifts": [{"from": "free NF3's F bonded to N", "eV": {"r²SCAN": -4.2, "HSE06": -3.88, "PBEsol": -4.15}, "initial-state_part_in_r²SCAN_eV": -1.2, "final-state_part_in_r²SCAN_eV": -3.0}], "in_r²SCAN": {"bader_charge_without_and_with_the_hole_e": [-0.32, 0.15], "species'_gain_of_bader_electrons_with_the_hole": 0.53, "correction_for_the_hole's_images_already_included_eV": 2.51}}, {"line": "Zn 2p3/2", "atom": "Zn5", "which_is": "surface Zn bonded to 3 O, and to F of the species", "atoms_like_it_with_itself": 2, "bond_lengths_ang": {"O": [1.93, 2.04, 2.06], "species F": [1.86]}, "height_over_the_clean_face's_outermost_heavy_atom_ang": 0.1, "binding_energy_eV": {"r²SCAN": 1026.31, "HSE06": 1026.39, "PBEsol": 1026.23}, "shifts": [{"from": "the substrate's own line", "eV": {"r²SCAN": 0.21, "HSE06": 0.22, "PBEsol": 0.2}, "initial-state_part_in_r²SCAN_eV": -0.08, "final-state_part_in_r²SCAN_eV": 0.29}], "in_r²SCAN": {"bader_charge_without_and_with_the_hole_e": [1.34, 1.93], "correction_for_the_hole's_images_already_included_eV": 2.37}}, {"line": "Zn 2p3/2", "atom": "Zn6", "which_is": "surface Zn bonded to 3 O, and to F of the species", "atoms_like_it_with_itself": 1, "bond_lengths_ang": {"O": [1.96, 1.98, 2.09], "species F": [1.9]}, "height_over_the_clean_face's_outermost_heavy_atom_ang": 0.1, "binding_energy_eV": {"r²SCAN": 1026.83, "HSE06": 1026.95, "PBEsol": 1026.71}, "shifts": [{"from": "the substrate's own line", "eV": {"r²SCAN": 0.73, "HSE06": 0.79, "PBEsol": 0.68}, "initial-state_part_in_r²SCAN_eV": 0.35, "final-state_part_in_r²SCAN_eV": 0.38}], "in_r²SCAN": {"bader_charge_without_and_with_the_hole_e": [1.34, 1.91], "correction_for_the_hole's_images_already_included_eV": 2.36}}, {"line": "O 1s", "atom": "O7", "which_is": "surface O bonded to Zn, and to N of the species", "atoms_like_it_with_itself": 1, "bond_lengths_ang": {"Zn": [2.28], "species N": [1.18]}, "height_over_the_clean_face's_outermost_heavy_atom_ang": 0.3, "binding_energy_eV": {"r²SCAN": null, "HSE06": null, "PBEsol": null}}, {"line": "O 1s", "atom": "O8", "which_is": "surface O bonded to 4 Zn", "atoms_like_it_with_itself": 1, "bond_lengths_ang": {"Zn": [1.93, 1.95, 1.98, 2.09]}, "height_over_the_clean_face's_outermost_heavy_atom_ang": -0.1, "binding_energy_eV": {"r²SCAN": 535.05, "HSE06": 534.94, "PBEsol": 535.24}, "shifts": [{"from": "the substrate's own line", "eV": {"r²SCAN": -0.41, "HSE06": -0.43, "PBEsol": -0.38}, "initial-state_part_in_r²SCAN_eV": -0.56, "final-state_part_in_r²SCAN_eV": 0.15}], "in_r²SCAN": {"bader_charge_without_and_with_the_hole_e": [-1.26, -0.79], "correction_for_the_hole's_images_already_included_eV": 2.34}}], "agreement_of_the_functionals": {"shifts_whose_sign_they_agree_on": 7, "shifts_whose_sign_they_disagree_on": 0, "their_mean_span": "0.27 eV, or 8% of the shifts' mean size"}, "clean_face's_top_atoms'_binding_energies_in_r²SCAN_eV": ["O bonded to 3 Zn, 0.0 Å deep: 534.74", "Zn bonded to 3 O, 0.3 Å deep: 1026.92", "Zn bonded to 4 O, 0.8 Å deep: 1025.75", "O bonded to 4 Zn, 1.0 Å deep: 535.83"], "structure": {"about": "In Å, with z along the outward normal. The atoms with lines are numbered, and the rest of the species and the slab's nearest atoms follow.", "cell_ang": [[12.903, 0.0, 0.0], [0.0, 10.392, 0.0], [0.0, 0.0, 22.0]], "atoms": ["F1 0.00 0.00 0.00", "N2 1.17 2.54 0.04", "F3 1.61 4.66 0.22", "F4 2.34 2.11 0.75", "Zn5 1.41 5.70 -1.30", "Zn6 1.27 -0.70 -1.24", "O7 1.37 2.37 -1.12", "O8 1.39 7.63 -1.48", "Zn 3.11 7.98 -2.31", "O 2.95 -0.39 -2.20", "Zn -0.34 7.92 -2.40", "O -0.22 -0.51 -2.53", "O -0.13 4.86 -2.33", "O 2.98 4.89 -2.34", "Zn -1.55 0.32 -1.38", "Zn -0.42 2.96 -2.39", "Zn 3.26 3.00 -2.32", "O 4.65 2.21 -1.37", "O -1.77 2.20 -1.37", "O 3.04 7.43 -4.21", "O -1.81 7.35 -1.36", "O -0.20 7.35 -4.28", "Zn -1.81 5.53 -1.68", "Zn 4.65 5.60 -1.68", "O 4.66 7.42 -1.38", "Zn -0.17 5.41 -4.26", "Zn 3.02 5.47 -4.25", "O 3.02 2.21 -4.09", "O -0.17 2.23 -4.17", "Zn 2.98 0.22 -4.12", "Zn -0.19 0.26 -4.27", "Zn 4.60 0.38 -1.65"]}, "run_times": ["the ground state of a slab in VASP, in PBEsol and then r²SCAN and then HSE06, with its answer to a field (132 atoms): 2,908 s on 16 vCPUs (Intel Xeon).", "a core hole of a slab in VASP, in PBEsol and then r²SCAN and then HSE06, 8 runs (132 atoms): 2,092 to 3,684 s each on 16 vCPUs (AMD EPYC, Intel Xeon).", "a core hole of a slab in VASP, in r²SCAN and then HSE06 (132 atoms): 3,446 s on 16 vCPUs (Intel Xeon)."]}